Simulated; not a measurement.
{"material": "Ge/AlAs₀.₄₃₇₅P₀.₅Sb₀.₀₆₂₅ on Ge(110)", "family": "junctions between semiconductors of different families", "design": {"substrate": "Ge", "face": "110", "first": "Ge", "second": "AlAs0.4375P0.5Sb0.0625"}, "junction": "Ge/AlAs₀.₄₃₇₅P₀.₅Sb₀.₀₆₂₅ on Ge(110)", "substrate": "Ge", "face": "110", "method": "VASP. Each layer is strained to the substrate's lattice and relaxed in r²SCAN+rVV10. Its band edges are HSE06's, plus the shift that spin–orbit coupling gives the valence edge in r²SCAN. A superlattice of the two, relaxed in r²SCAN, lines them up. An alloy's conduction edge is the centre of its lowest unfolded valley. Its valence edge comes from the centre of its cell's three top levels, split again by the standard three-band formula, with its parents' calculated splitting under this strain and the cell's own strength of spin–orbit coupling.", "check_against_measurements": {"summary": "Against 14 measured junctions between families, the barrier for holes missed by 0.38 eV on average and by up to 0.75. Ten have germanium or its tin alloy as one side, six of them from one laboratory, and all ten steps came out too large in size. Only two join a III–V to a II–VI, and both came out about 0.2 eV too small. The other two, with silicon and copper chloride, came out 0.6 eV too small, and silicon-rich layers were left out of these rules after that was seen. Ten were measured on (001), where the offset depends on the interface's make-up, and all were calculated on (110). Barriers for electrons missed by 0.34 on average, their changes were no better than predicting none, and the gaps weren't scored.", "properties": {"barrier for holes": {"bar": "missed, with values 0.38 eV off on average against a bar of 0.34, though its error in a change is 0.17 where predicting no change has 0.49", "least_change_taken_as_resolved": "0.65 eV"}}, "failed": {"barrier for electrons": "an error in a change of 0.34 eV, against a bar of 0.17 and 0.33 for predicting no change"}}, "limits": "The atoms are at rest and the interfaces abrupt. Each layer is taken as coherent and uniform, whether or not it could be grown so. This method's gaps are mostly too small, by up to about 0.3 eV in cubic III–V compounds, 0.5 in cubic II–VI ones and 0.9 in ZnO, so it can close a narrow gap that is really open. Real interfaces between families mix and dope each other, which is left out. Against the centre of the top levels in cells of 256 atoms, in r²SCAN without spin–orbit coupling, an alloy's valence edge was mostly within 0.04 eV, but up to 0.12 too low in alloys of very unlike anions, whose highest, partly localised level lay up to 0.18 above it. The small cell also mixes the valleys, so the conduction edge can lie 0.3 eV above the cell's lowest level, and is then uncertain by about 0.1.", "definition": "A barrier is the step in energy that a carrier meets in passing from the first layer into the second, as the mean of the superlattice's two interfaces. For electrons it is the second layer's conduction edge less the first's, and for holes the first layer's valence edge less the second's.", "barriers_eV": {"HSE06": {"electrons": -0.121, "holes": 1.228}, "HSE06 with spin–orbit coupling": {"electrons": -0.121, "holes": 1.258}}, "alignment_as_calculated": "of type II, with electrons in the second layer and holes in the first, whose edges lie 0.60 eV apart (within the method's error of touching), though its smaller barrier is near enough to zero for the method's error to change the type", "first_layer": {"material": "Ge", "cell": "four atoms", "unstrained_a_by_Vegards_law_A": 5.65, "mean_strain_in_plane_percent": 0.0, "strain_along_growth_axis_percent": -0.0, "mean_tensile_stress_in_plane_GPa": -0.1, "mean_bond_lengths_A": {"Ge–Ge": 2.447}, "band_gap_eV": {"HSE06": 0.812, "HSE06 with spin–orbit coupling": 0.716}, "HSE06_valleys_above_conduction_edge_eV": {"L": [-0.0, -0.0, 0.0, 0.0], "Γ": [0.09], "Δ": [0.24, 0.24, 0.24], "X": [0.44, 0.44, 0.44]}, "r2SCAN_splitting_of_top_two_valence_bands_eV": 0.0, "structure_before_relaxing": {"cell_A": [[3.995, 0.0, 0.0], [0.0, 5.65, 0.0], [0.0, 0.0, 3.995]], "symbols": ["Ge", "Ge", "Ge", "Ge"], "positions_A": [[0.0, 0.0, 0.999], [0.0, 1.412, 2.996], [1.998, 2.825, 2.996], [1.998, 4.238, 0.999]]}, "structure_after_relaxing": {"cell_A": [[3.995, 0.0, 0.0], [0.0, 5.65, 0.0], [0.0, 0.0, 3.995]], "symbols": ["Ge", "Ge", "Ge", "Ge"], "positions_A": [[0.0, 0.0, 0.999], [0.0, 1.412, 2.996], [1.998, 2.825, 2.996], [1.998, 4.238, 0.999]]}}, "second_layer": {"material": "AlAs0.4375P0.5Sb0.0625", "cell": "one special quasirandom structure of 32 atoms", "unstrained_a_by_Vegards_law_A": 5.596, "mean_strain_in_plane_percent": 0.96, "strain_along_growth_axis_percent": -0.59, "mean_tensile_stress_in_plane_GPa": 1.8, "mean_bond_lengths_A": {"Al–As": 2.462, "Al–P": 2.393, "Al–Sb": 2.593}, "band_gap_eV": {"HSE06": 1.919, "HSE06 with spin–orbit coupling": 1.853}, "HSE06_valleys_above_conduction_edge_eV": {"X": [0.0, 0.0, 0.02], "Δ": [0.15, 0.15, 0.15], "L": [0.85, 0.85, 0.99, 1.0], "Γ": [1.1]}, "splitting_of_top_two_valence_bands_from_its_parents_under_this_strain_eV": 0.084, "small_cells_own_highest_level_above_the_valence_edge_eV": 0.023, "structure_before_relaxing": {"cell_A": [[7.99, 0.0, 0.0], [0.0, 11.3, 0.0], [0.0, 0.0, 7.868]], "symbols": ["Al", "As", "Al", "P", "Al", "As", "Al", "P", "Al", "As", "Al", "P", "Al", "P", "Al", "Sb", "Al", "As", "Al", "P", "Al", "P", "Al", "As", "Al", "P", "Al", "As", "Al", "P", "Al", "As"], "positions_A": [[0.0, 0.0, 0.984], [0.0, 1.412, 2.951], [1.998, 2.825, 2.951], [1.998, 4.238, 0.984], [0.0, 0.0, 4.918], [0.0, 1.412, 6.885], [1.998, 2.825, 6.885], [1.998, 4.238, 4.918], [0.0, 5.65, 0.984], [0.0, 7.062, 2.951], [1.998, 8.475, 2.951], [1.998, 9.888, 0.984], [0.0, 5.65, 4.918], [0.0, 7.062, 6.885], [1.998, 8.475, 6.885], [1.998, 9.888, 4.918], [3.995, 0.0, 0.984], [3.995, 1.412, 2.951], [5.993, 2.825, 2.951], [5.993, 4.238, 0.984], [3.995, 0.0, 4.918], [3.995, 1.412, 6.885], [5.993, 2.825, 6.885], [5.993, 4.238, 4.918], [3.995, 5.65, 0.984], [3.995, 7.062, 2.951], [5.993, 8.475, 2.951], [5.993, 9.888, 0.984], [3.995, 5.65, 4.918], [3.995, 7.062, 6.885], [5.993, 8.475, 6.885], [5.993, 9.888, 4.918]]}, "structure_after_relaxing": {"cell_A": [[7.99, 0.0, 0.0], [0.0, 11.3, 0.0], [0.0, 0.0, 7.868]], "symbols": ["Al", "As", "Al", "P", "Al", "As", "Al", "P", "Al", "As", "Al", "P", "Al", "P", "Al", "Sb", "Al", "As", "Al", "P", "Al", "P", "Al", "As", "Al", "P", "Al", "As", "Al", "P", "Al", "As"], "positions_A": [[0.047, -0.055, 0.98], [0.0, 1.471, 2.912], [2.001, 2.916, 2.949], [2.012, 4.266, 0.97], [-0.1, 0.081, 4.917], [-0.001, 1.472, 6.92], [2.045, 2.872, 6.888], [2.013, 4.266, 4.933], [-0.01, 5.577, 0.938], [-0.003, 7.018, 2.924], [2.048, 8.382, 2.808], [2.014, 9.866, 0.964], [0.049, 5.639, 4.966], [-0.002, 7.015, 6.915], [1.999, 8.338, 7.018], [2.009, 9.874, 4.928], [3.952, -0.008, 0.936], [3.996, 1.468, 2.917], [5.99, 2.892, 2.886], [5.979, 4.273, 0.968], [4.087, 0.127, 4.969], [3.996, 1.471, 6.923], [5.945, 2.847, 6.949], [5.98, 4.267, 4.932], [4.006, 5.621, 0.979], [3.999, 7.013, 2.921], [5.943, 8.42, 2.943], [5.979, 9.871, 0.97], [3.949, 5.682, 4.92], [3.997, 7.016, 6.912], [5.99, 8.375, 6.894], [5.973, 9.864, 4.933]]}}, "superlattice_before_relaxing": {"cell_A": [[7.99, 0.0, 0.0], [0.0, 11.3, 0.0], [0.0, 0.0, 31.716]], "symbols": ["Ge", "Ge", "Ge", "Ge", "Ge", "Ge", "Ge", "Ge", "Ge", "Ge", "Ge", "Ge", "Ge", "Ge", "Ge", "Ge", "Ge", "Ge", "Ge", "Ge", "Ge", "Ge", "Ge", "Ge", "Ge", "Ge", "Ge", "Ge", "Ge", "Ge", "Ge", "Ge", "Ge", "Ge", "Ge", "Ge", "Ge", "Ge", "Ge", "Ge", "Ge", "Ge", "Ge", "Ge", "Ge", "Ge", "Ge", "Ge", "Ge", "Ge", "Ge", "Ge", "Ge", "Ge", "Ge", "Ge", "Ge", "Ge", "Ge", "Ge", "Ge", "Ge", "Ge", "Ge", "Al", "As", "Al", "P", "Al", "As", "Al", "P", "Al", "As", "Al", "P", "Al", "P", "Al", "Sb", "Al", "As", "Al", "P", "Al", "P", "Al", "As", "Al", "P", "Al", "As", "Al", "P", "Al", "As", "Al", "As", "Al", "P", "Al", "As", "Al", "P", "Al", "As", "Al", "P", "Al", "P", "Al", "Sb", "Al", "As", "Al", "P", "Al", "P", "Al", "As", "Al", "P", "Al", "As", "Al", "P", "Al", "As"], "positions_A": [[7.99, 0.0, 0.999], [7.99, 1.412, 2.996], [1.998, 2.825, 2.996], [1.998, 4.238, 0.999], [7.99, 0.0, 4.994], [7.99, 1.412, 6.992], [1.998, 2.825, 6.992], [1.998, 4.238, 4.994], [7.99, 0.0, 8.989], [7.99, 1.412, 10.987], [1.998, 2.825, 10.987], [1.998, 4.238, 8.989], [7.99, 0.0, 12.984], [7.99, 1.412, 14.982], [1.998, 2.825, 14.982], [1.998, 4.238, 12.984], [7.99, 5.65, 0.999], [7.99, 7.062, 2.996], [1.998, 8.475, 2.996], [1.998, 9.888, 0.999], [7.99, 5.65, 4.994], [7.99, 7.062, 6.992], [1.998, 8.475, 6.992], [1.998, 9.888, 4.994], [7.99, 5.65, 8.989], [7.99, 7.062, 10.987], [1.998, 8.475, 10.987], [1.998, 9.888, 8.989], [7.99, 5.65, 12.984], [7.99, 7.062, 14.982], [1.998, 8.475, 14.982], [1.998, 9.888, 12.984], [3.995, 0.0, 0.999], [3.995, 1.412, 2.996], [5.993, 2.825, 2.996], [5.993, 4.238, 0.999], [3.995, 0.0, 4.994], [3.995, 1.412, 6.992], [5.993, 2.825, 6.992], [5.993, 4.238, 4.994], [3.995, 0.0, 8.989], [3.995, 1.412, 10.987], [5.993, 2.825, 10.987], [5.993, 4.238, 8.989], [3.995, 0.0, 12.984], [3.995, 1.412, 14.982], [5.993, 2.825, 14.982], [5.993, 4.238, 12.984], [3.995, 5.65, 0.999], [3.995, 7.062, 2.996], [5.993, 8.475, 2.996], [5.993, 9.888, 0.999], [3.995, 5.65, 4.994], [3.995, 7.062, 6.992], [5.993, 8.475, 6.992], [5.993, 9.888, 4.994], [3.995, 5.65, 8.989], [3.995, 7.062, 10.987], [5.993, 8.475, 10.987], [5.993, 9.888, 8.989], [3.995, 5.65, 12.984], [3.995, 7.062, 14.982], [5.993, 8.475, 14.982], [5.993, 9.888, 12.984], [0.047, 11.245, 16.96], [0.0, 1.471, 18.892], [2.001, 2.916, 18.929], [2.012, 4.266, 16.95], [7.89, 0.081, 20.898], [7.99, 1.472, 22.901], [2.045, 2.872, 22.869], [2.013, 4.266, 20.914], [7.98, 5.577, 16.919], [7.987, 7.018, 18.905], [2.048, 8.382, 18.788], [2.014, 9.866, 16.944], [0.049, 5.639, 20.947], [7.988, 7.015, 22.896], [1.999, 8.338, 22.999], [2.009, 9.874, 20.908], [3.952, 11.292, 16.917], [3.996, 1.468, 18.897], [5.99, 2.892, 18.866], [5.979, 4.273, 16.948], [4.087, 0.127, 20.949], [3.996, 1.471, 22.904], [5.945, 2.847, 22.929], [5.98, 4.267, 20.912], [4.006, 5.621, 16.96], [3.999, 7.013, 18.901], [5.943, 8.42, 18.924], [5.979, 9.871, 16.95], [3.949, 5.682, 20.901], [3.997, 7.016, 22.893], [5.99, 8.375, 22.875], [5.973, 9.864, 20.914], [0.047, 11.245, 24.828], [0.0, 1.471, 26.76], [2.001, 2.916, 26.797], [2.012, 4.266, 24.818], [7.89, 0.081, 28.765], [7.99, 1.472, 30.769], [2.045, 2.872, 30.737], [2.013, 4.266, 28.781], [7.98, 5.577, 24.787], [7.987, 7.018, 26.772], [2.048, 8.382, 26.656], [2.014, 9.866, 24.812], [0.049, 5.639, 28.814], [7.988, 7.015, 30.763], [1.999, 8.338, 30.866], [2.009, 9.874, 28.776], [3.952, 11.292, 24.784], [3.996, 1.468, 26.765], [5.99, 2.892, 26.734], [5.979, 4.273, 24.816], [4.087, 0.127, 28.817], [3.996, 1.471, 30.771], [5.945, 2.847, 30.797], [5.98, 4.267, 28.78], [4.006, 5.621, 24.828], [3.999, 7.013, 26.769], [5.943, 8.42, 26.791], [5.979, 9.871, 24.818], [3.949, 5.682, 28.768], [3.997, 7.016, 30.761], [5.99, 8.375, 30.743], [5.973, 9.864, 28.782]]}, "superlattice_after_relaxing": {"cell_A": [[7.99, 0.0, 0.0], [0.0, 11.3, 0.0], [0.0, 0.0, 31.716]], "symbols": ["Ge", "Ge", "Ge", "Ge", "Ge", "Ge", "Ge", "Ge", "Ge", "Ge", "Ge", "Ge", "Ge", "Ge", "Ge", "Ge", "Ge", "Ge", "Ge", "Ge", "Ge", "Ge", "Ge", "Ge", "Ge", "Ge", "Ge", "Ge", "Ge", "Ge", "Ge", "Ge", "Ge", "Ge", "Ge", "Ge", "Ge", "Ge", "Ge", "Ge", "Ge", "Ge", "Ge", "Ge", "Ge", "Ge", "Ge", "Ge", "Ge", "Ge", "Ge", "Ge", "Ge", "Ge", "Ge", "Ge", "Ge", "Ge", "Ge", "Ge", "Ge", "Ge", "Ge", "Ge", "Al", "As", "Al", "P", "Al", "As", "Al", "P", "Al", "As", "Al", "P", "Al", "P", "Al", "Sb", "Al", "As", "Al", "P", "Al", "P", "Al", "As", "Al", "P", "Al", "As", "Al", "P", "Al", "As", "Al", "As", "Al", "P", "Al", "As", "Al", "P", "Al", "As", "Al", "P", "Al", "P", "Al", "Sb", "Al", "As", "Al", "P", "Al", "P", "Al", "As", "Al", "P", "Al", "As", "Al", "P", "Al", "As"], "positions_A": [[7.991, 0.012, 1.032], [7.992, 1.504, 2.982], [1.998, 2.928, 2.981], [2.005, 4.27, 0.934], [7.991, 0.096, 4.991], [7.99, 1.507, 6.99], [1.998, 2.92, 7.0], [1.997, 4.325, 4.992], [7.991, 0.09, 8.985], [7.989, 1.503, 10.982], [1.998, 2.914, 11.013], [1.998, 4.328, 9.007], [7.992, 0.115, 12.988], [8.002, 1.434, 15.048], [2.0, 2.875, 14.995], [1.997, 4.338, 13.015], [7.984, 5.674, 1.021], [7.992, 7.174, 2.973], [2.0, 8.594, 3.037], [2.002, 9.896, 0.981], [7.989, 5.742, 4.97], [7.991, 7.149, 6.978], [1.998, 8.563, 7.014], [1.997, 9.983, 5.032], [7.99, 5.741, 8.981], [7.989, 7.153, 10.977], [1.998, 8.566, 11.007], [1.998, 9.976, 9.008], [7.992, 5.755, 12.979], [7.999, 7.077, 15.029], [1.999, 8.514, 14.944], [1.997, 9.996, 12.995], [3.994, 0.039, 0.988], [3.993, 1.506, 2.966], [5.992, 2.92, 3.009], [5.984, 4.271, 0.983], [3.994, 0.094, 4.978], [3.996, 1.506, 6.98], [5.993, 2.92, 7.009], [5.993, 4.323, 5.007], [3.995, 0.092, 8.98], [3.997, 1.502, 10.98], [5.993, 2.917, 11.012], [5.992, 4.329, 9.01], [3.995, 0.111, 12.987], [3.985, 1.437, 15.042], [5.991, 2.849, 14.983], [5.995, 4.333, 13.017], [4.001, 5.69, 1.023], [3.993, 7.176, 2.981], [5.99, 8.592, 3.002], [5.989, 9.9, 0.938], [3.996, 5.739, 4.972], [3.995, 7.148, 6.981], [5.993, 8.564, 6.999], [5.994, 9.982, 5.007], [3.996, 5.742, 8.987], [3.997, 7.152, 10.987], [5.993, 8.571, 11.002], [5.992, 9.977, 8.998], [3.994, 5.751, 12.991], [3.988, 7.079, 15.04], [5.993, 8.48, 14.936], [5.995, 9.991, 13.003], [0.054, 11.199, 16.976], [-0.002, 1.399, 18.92], [2.0, 2.828, 18.952], [2.005, 4.196, 16.989], [7.889, -0.003, 20.907], [7.99, 1.39, 22.905], [2.045, 2.789, 22.866], [2.014, 4.189, 20.924], [7.986, 5.517, 16.944], [7.986, 6.925, 18.943], [2.046, 8.271, 18.756], [2.007, 9.799, 16.938], [0.049, 5.555, 20.973], [7.987, 6.941, 22.908], [1.998, 8.263, 22.976], [2.01, 9.79, 20.869], [3.944, 11.214, 16.978], [3.998, 1.397, 18.943], [5.991, 2.81, 18.861], [5.987, 4.198, 16.937], [4.087, 0.045, 20.972], [3.996, 1.392, 22.917], [5.946, 2.765, 22.917], [5.98, 4.189, 20.905], [4.001, 5.551, 16.986], [4.0, 6.918, 18.937], [5.944, 8.313, 18.931], [5.987, 9.822, 16.998], [3.949, 5.599, 20.926], [3.998, 6.942, 22.902], [5.991, 8.297, 22.87], [5.972, 9.783, 20.907], [0.047, 11.165, 24.828], [0.001, 1.391, 26.759], [2.001, 2.836, 26.765], [2.011, 4.19, 24.8], [7.887, -0.024, 28.75], [7.98, 1.416, 30.721], [2.051, 2.796, 30.669], [2.014, 4.19, 28.728], [7.98, 5.499, 24.791], [7.988, 6.941, 26.775], [2.049, 8.303, 26.636], [2.014, 9.788, 24.792], [0.046, 5.548, 28.809], [7.979, 6.959, 30.743], [1.997, 8.255, 30.863], [2.01, 9.783, 28.761], [3.952, 11.21, 24.788], [3.994, 1.388, 26.765], [5.989, 2.808, 26.705], [5.979, 4.194, 24.796], [4.089, 0.029, 28.806], [4.007, 1.403, 30.736], [5.941, 2.791, 30.746], [5.978, 4.19, 28.729], [4.005, 5.541, 24.825], [3.997, 6.935, 26.76], [5.942, 8.335, 26.77], [5.98, 9.794, 24.807], [3.951, 5.595, 28.751], [4.005, 6.963, 30.728], [5.991, 8.338, 30.743], [5.97, 9.776, 28.749]]}, "run_times": ["r²SCAN+rVV10 relaxation of a strained layer in VASP, 2 runs (4 to 32 atoms): 65 to 1,267 s each on 16 vCPUs (AMD EPYC, Intel Xeon).", "r²SCAN and HSE06 levels of a strained layer in VASP, 2 runs (4 to 32 atoms): 246 to 464 s each on 16 vCPUs (Intel Xeon).", "r²SCAN levels of a strained layer, without and with spin–orbit coupling, in VASP, 2 runs (4 to 32 atoms): 62 to 373 s each on 16 vCPUs (AMD EPYC, Intel Xeon).", "r²SCAN relaxation of the superlattice in VASP (128 atoms): 1,888 s on 60 vCPUs (AMD EPYC)."]}